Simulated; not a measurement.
{"formula": "Co3Rh2Ga8", "space_group": "Cmmm", "property": "relaxed structure and formation energy", "method": {"name": "r²SCAN", "program": "dft", "known_error": "On alloys and other crystals with few anions or none in our tests, it missed measured formation enthalpies by 0.05 eV per atom and volumes by 1.5% on average. Its competing phases and elements may have used any of our builds. Put on one zero, their energies agreed within 0.13 meV per atom in nine of ten, but about one magnetic run in fifty ended in another state."}, "notes": ["A learned potential took the relaxation's first steps, and DFT finished it. No distortion of lower symmetry was looked for, except any that an order of spins or orbitals brings, so the crystal may be unstable against one.", "The hull is built from a list of measured and predicted phases of these elements, in the same method. Most of those were relaxed by a learned potential and then loosely by DFT, which in a few left the potential's cell as it was.", "In our tests the cohesive energies of 22 transition metals missed by 0.4 eV per atom on average, and a compound carries its elements' errors in proportion.", "The states at the Fermi level are averaged over about 0.1 eV.", "A label such as Co1 counts that element's sites, in the structure's order.", "The formation energy is relative to ferromagnetic fcc Co (lower in r²SCAN than its usual form), fcc Rh and α-Ga.", "Our list of phases has no other structure of this formula, so none was compared.", "r²SCAN puts the magnetic metals Cr, Fe and Co too low in energy beside many of their compounds, so one that has been made can seem unstable, most of all where that element is among its competing phases. In our tests, the formation energies of CoSb, Co₂P, Zr₂Co, HfCo₂, FeGe, FeSi and Cr₃Si lay about 0.1 to 0.2 eV per atom above measured ones, but those of Pt's alloys with Cr or Fe (CrPt₃, FePt, FePt₃ and Fe₃Pt) lay about as far below."], "structure": {"cell": {"a": 8.005, "b": 11.67, "c": 4.033}, "sites": [["Co", "2a", 0, 0, 0], ["Co", "4h", 0.2392, 0, 0.5], ["Rh", "4i", 0, 0.2447, 0], ["Ga", "4j", 0, 0.1244, 0.5], ["Ga", "4j", 0, 0.3869, 0.5], ["Ga", "8p", 0.2366, 0.3832, 0]], "relaxed_in": "r²SCAN", "before_relaxation": {"source": "a calculated one from the Alexandria database", "space_group": "Cmmm", "cell": {"a": 8.119, "b": 11.779, "c": 4.082}, "sites": [["Co", "2a", 0, 0, 0], ["Co", "4h", 0.2392, 0, 0.5], ["Rh", "4i", 0, 0.2456, 0], ["Ga", "4j", 0, 0.1253, 0.5], ["Ga", "4j", 0, 0.387, 0.5], ["Ga", "8p", 0.238, 0.3823, 0]]}}, "values": {"formation_energy_eV_per_atom": -0.312, "energy_above_hull_meV_per_atom": 65, "cohesive_energy_eV_per_atom": 3.99, "band_gap_eV": 0.0, "states_at_fermi_level_per_eV_per_atom": 0.4, "unenhanced_sommerfeld_coefficient_mJ_per_K2_per_mol_of_atoms": 0.94, "density_g_per_cm3": 8.29, "volume_Å3_per_atom": 14.49, "magnetic_order": "none", "dimensions_of_bonding": 3, "is_polar": false, "nearest_neighbours_Å": {"Co–Ga": 2.4, "Rh–Ga": 2.46}, "neighbours": {"Co1": "8 Ga (4 at 2.48 and 4 at 2.51 Å), 4 Co at 2.78 Å and 2 Rh at 2.86 Å", "Co2": "8 Ga (2 at 2.40, 4 at 2.44 and 2 at 2.47 Å) and 2 Co at 2.78 Å", "Rh": "8 Ga at 2.46 to 2.61 Å and 1 Co at 2.86 Å", "Ga1": "4 Co (2 at 2.40 and 2 at 2.48 Å), 2 Rh at 2.46 Å and 6 Ga (1 at 2.90, 4 at 2.92 and 1 at 3.06 Å)", "Ga2": "2 Co at 2.47 Å, 2 Rh at 2.61 Å and 6 Ga (1 at 2.64, 4 at 2.77 and 1 at 3.06 Å)", "Ga3": "3 Co (2 at 2.44 and 1 at 2.51 Å), 2 Rh at 2.49 and 2.58 Å and 6 Ga at 2.73 to 3.12 Å"}, "lowest_mixture_of_other_formulas": [{"formula": "Rh3Ga5", "space_group": "P-1", "share_of_atoms": 0.41, "formation_energy_eV_per_atom": -0.633, "structure_is_from": "the Materials Project"}, {"formula": "CoGa2", "space_group": "P4/mmm", "share_of_atoms": 0.385, "formation_energy_eV_per_atom": -0.204, "structure_is_by_analogy": true}, {"formula": "CoGa", "space_group": "Pm-3m", "share_of_atoms": 0.205, "formation_energy_eV_per_atom": -0.189, "structure_is_from": "the Materials Project"}], "energy_above_that_mixture_meV_per_atom": 65}, "notes_on_the_results": {"notes": ["No lower state came from starting with parallel or opposed spins. The first, coarse run had moments, which died in the relaxation."]}, "run_times": {"relaxation_and_ground_state": ["The learned potential PET-OMat, first guess at the structure, which DFT may not use (13 atoms): 9 s on 4 vCPUs (AMD EPYC).", "r²SCAN single point, 12 runs (13 atoms): from 23 s (320 k-points, light settings) to 1.8 min (180 k-points, spin-polarised, light settings) on 4 vCPUs (Intel Xeon), summing to 10 min.", "r²SCAN single point, 8 runs (26 atoms, spin-polarised, light settings): from 18 s (108 k-points) to 59 s (90 k-points) on 16 vCPUs, summing to 4.5 min.", "r²SCAN relaxation, 2 runs (13 atoms, 224 k-points, spin-polarised, 6 steps): 21 to 38 s each on 16 vCPUs.", "r²SCAN single point with band energies (13 atoms, 250 k-points, bands at 185 k-points): 11 s on 16 vCPUs (AMD EPYC).", "Together these used 2.2 vCPU-hours."]}}